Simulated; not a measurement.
{"formula": "Al3BC3", "space_group": "P6_3/mmc", "property": "relaxed structure and formation energy", "method": {"name": "r²SCAN", "program": "dft", "known_error": "On alloys and other crystals with few anions or none in our tests, it missed measured formation enthalpies by 0.05 eV per atom and volumes by 1.5% on average. Its competing phases and elements may have used one too. Put on one zero, their energies agreed within 0.13 meV per atom in nine of ten, but about one magnetic run in fifty ended in another state."}, "notes": ["A learned potential took the relaxation's first steps, and DFT finished it. No distortion of lower symmetry was looked for, except any that an order of spins or orbitals brings, so the crystal may be unstable against one.", "The hull is built from a list of measured and predicted phases of these elements, in the same method. Most of those were relaxed by a learned potential and then loosely by DFT, which in a few left the potential's cell as it was.", "A label such as Al1 counts that element's sites, in the structure's order.", "The formation energy is relative to fcc Al, α-rhombohedral B and graphite.", "The relaxed crystal is itself among the listed phases, one from the Materials Project.", "The gap in r²SCAN is typically 20 to 30% too narrow, by our tests."], "values": {"formation_energy_eV_per_atom": -0.213, "energy_above_hull_meV_per_atom": 6, "cohesive_energy_eV_per_atom": 5.9, "band_gap_eV": 2.14, "gap_is_direct": false, "least_direct_gap_eV": 2.7, "density_g_per_cm3": 2.67, "volume_Å3_per_atom": 11.36, "magnetic_order": "none", "dimensions_of_bonding": 3, "is_polar": false, "nearest_neighbours_Å": {"B–C": 1.44, "Al–C": 1.97}, "neighbours": {"Al1": "5 C (3 at 1.97 and 2 at 2.51 Å) [distorted AlC₅ trigonal bipyramid]", "Al2": "4 C (1 at 2.02 and 3 at 2.03 Å) [AlC₄ tetrahedron, angles 104 to 114°]", "B": "2 C at 1.44 Å (180° apart)", "C1": "5 Al (3 at 1.97 and 2 at 2.02 Å)", "C2": "1 B at 1.44 Å and 4 Al (3 at 2.03 and 1 at 2.51 Å)"}, "shortest_distances_of_other_pairs_Å": {"Al–Al": 2.82}, "lowest_mixture_of_other_formulas": [{"formula": "Al4C3", "space_group": "R-3m", "share_of_atoms": 0.75, "formation_energy_eV_per_atom": -0.22, "structure_is_from": "the Materials Project"}, {"formula": "B4C", "space_group": "Cm", "share_of_atoms": 0.179, "formation_energy_eV_per_atom": -0.127, "structure_is_from": "the Materials Project"}, {"formula": "C", "share_of_atoms": 0.071}], "energy_above_that_mixture_meV_per_atom": -26}, "measured": ["Measured on Al3BC3 (phase not stated): density 2.58 g/cm³ (ceramic)."], "structure": {"cell": {"a": 3.411, "c": 15.781}, "sites": [["Al", "2b", 0, 0, 0.25], ["Al", "4f", "1/3", "2/3", 0.1222], ["B", "2a", 0, 0, 0], ["C", "2c", "1/3", "2/3", 0.25], ["C", "4e", 0, 0, 0.091]], "relaxed_in": "r²SCAN", "before_relaxation": {"source": "a calculated one from the Materials Project", "space_group": "P6_3/mmc", "cell": {"a": 3.427, "c": 15.888}, "sites": [["Al", "2b", 0, 0, 0.25], ["Al", "4f", "1/3", "2/3", 0.1221], ["B", "2a", 0, 0, 0], ["C", "2c", "1/3", "2/3", 0.25], ["C", "4e", 0, 0, 0.0908]]}}, "notes_on_the_results": {"notes": ["Through its 5 C, Al1 shares edges with 6 Al, and corners with 6 Al (Al–C–Al 120°). Through its 4 C, Al2 shares edges with 3 Al, and corners with 7 Al (Al–C–Al 114 to 180°). That count leaves out B.", "The crystal lies 6 meV per atom above another structure of this formula, one from the Materials Project in space group P6_3cm. That structure has a formation energy of −0.220 eV per atom and 11.4 Å³ per atom, and is listed with 42 atoms in its primitive cell. On its own mesh of k-points, that structure's gap is 2.1 eV in r²SCAN.", "No moments survive from a start with parallel spins.", "The band gap is indirect, from Γ to M. The least direct gap lies at M."]}, "run_times": {"relaxation_and_ground_state": ["The learned potential PET-MAD, first guess at the structure, which DFT may not use (14 atoms): 11 s on 4 vCPUs (Intel Xeon).", "r²SCAN single point, 2 runs (14 atoms): 5 s (98 k-points, spin-polarised) and 5 s (363 k-points) on 4 vCPUs (Intel Xeon 6975P-C).", "r²SCAN relaxation (14 atoms, 98 k-points, 6 steps): 7 s on 4 vCPUs (AMD EPYC).", "r²SCAN single point with band energies, 2 runs (14 atoms, 98 k-points): 5 s (bands at 8 k-points) and 10 s (bands at 53 k-points) on 4 vCPUs (Intel Xeon).", "Together these used 2.9 vCPU-minutes."]}}